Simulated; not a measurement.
{"formula": "V2Te2O9", "space_group": "Fdd2", "property": "spin–orbit splittings at the band edges", "method": {"name": "r²SCAN with spin–orbit coupling", "program": "dft", "known_error": "In our tests on 11 semiconductors with no atom heavier than tellurium, r²SCAN's split-off energies were typically 5% under the measured ones (in Carrier and Wei, arXiv:cond-mat/0403409), while its gaps are usually too narrow, and its spin splittings have had only one test against measurement (Sakano et al., arXiv:1205.3005)."}, "notes": ["The bands, and so the gap, were made self-consistent with spin–orbit coupling, with no atom moved.", "Coordinates of k are in the reciprocal axes of the conventional cell.", "The remaining notes are on the crystal's structure and ground state.", "In our tests on thirteen oxides of pentavalent V, the gap in r²SCAN was from 13% narrower than the measured one to 30% wider, and more often wider."], "values": {"r²SCAN_gap_without_the_coupling_eV": 2.53, "r²SCAN_gap_with_the_coupling_eV": 2.53, "valence_top_at": "near k = (0.47, 0.19, 0.47)", "conduction_bottom_at": "near k = (0.47, 0.19, 0.47)", "valence_spin_splitting_meV": 2, "conduction_spin_splitting_meV": 4, "conduction_spin_splitting_coefficient_α_eV_Å": 0.06}, "measured": ["Measured: band gap 2.0 eV (single crystal, absorption edge).", "Measured: optical gap 2.0 eV (roughly, from the cutoff near 620 nm, at an unstated temperature, by optical transmission, on a single crystal)."], "structure": {"cell": {"a": 6.82, "b": 28.246, "c": 7.191}, "sites": [["V", "16b", 0.0518, 0.1594, 0], ["Te", "16b", 0.0668, 0.2024, 0.4535], ["O", "8a", 0, 0, 0.1203], ["O", "16b", 0.0036, 0.0961, 0.2053], ["O", "16b", 0.0221, 0.3055, 0.7089], ["O", "16b", 0.035, 0.108, 0.8248], ["O", "16b", 0.1053, 0.2022, 0.8634]], "relaxed_in": "r²SCAN", "starting_structure": "a measured one from the Crystallography Open Database"}, "ground_state": {"method": "r²SCAN", "program": "dft", "energy_above_hull_meV_per_atom": 0, "magnetic_order": "none"}, "notes_on_the_results": {"notes": ["Without the coupling, neither edge is a threefold level that lies clear of the other bands, so no split-off energy is given.", "Spins at the valence edge: the band's two branches lie 2.5 meV apart. The edge lies 0.077 Å⁻¹ from the zone-boundary point k = (0.5, 0.5, 0.5), where time reversal makes them meet, and 1.7 meV higher than the band there. Near that point they part by 2αk, with α of 0.06 eV Å roughly along [3 0 −1] and next to nothing across it. But the edge lies in a direction in which they part far less, so it has been moved by something else, and no linear coefficient describes it.", "Spins at the conduction edge: the band's two branches lie 4.2 meV apart. The edge lies 0.047 Å⁻¹ from the zone-boundary point k = (0.5, 0.5, 0.5), where time reversal makes them meet, and 1.1 meV lower than the band there. Near that point they part by 2αk, with a linear coefficient α of 0.06 eV Å roughly along [1 0 −3] and next to nothing across it. The spins keep mostly to one axis, along [0 1 0]. Their component along it makes up 100% of their squared length, with each direction of k weighted by its splitting squared. Rashba's pattern makes up 49% of the spins' squared length, with the same weights."]}, "run_times": {"this_property": ["r²SCAN+SOC single point with band energies (26 atoms, 25 k-points, with a search for the band edges over many further k-points): 67 s on 16 vCPUs (AMD EPYC)."]}}